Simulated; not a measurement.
{"formula": "PdCuAu2", "space_group": "P4/mmm", "property": "Bader charges", "method": {"name": "r²SCAN, with Bader's analysis of the density", "program": "our DFT code", "known_error": "In our tests on over 100 crystals, our DFT code's and VASP's mean charges of an element differed by 0.01 e in the median, and by about 0.3 e at most, in perchlorates, where our DFT code's match a calculation with all the electrons."}, "notes": ["A Bader charge is not an oxidation state: in a salt it's usually smaller, and in an alloy it also counts how the atoms share the space.", "Our own script averages the atoms' charges, and gives any maximum of the density on a bond between two like atoms of a non-metal or metalloid to those atoms.", "Electrons between the atoms, as in an electride, count as an atom's unless the density has a maximum there.", "The values leave out spin–orbit coupling."], "structure": {"cell": {"a": 2.933, "c": 7.132}, "sites": [["Pd", "1a", 0, 0, 0], ["Cu", "1b", 0, 0, 0.5], ["Au", "2h", 0.5, 0.5, 0.2669]], "relaxed_in": "r²SCAN", "starting_structure": "a calculated one from the Alexandria database"}, "values": {"mean_charges_e": {"Pd": 0.05, "Cu": 0.4, "Au": -0.23}, "mean_basin_volumes_Å3": {"Pd": 15.3, "Cu": 10.7, "Au": 17.7}}, "ground_state": {"method": "r²SCAN", "program": "our DFT code", "energy_above_hull_meV_per_atom": 13, "magnetic_order": "none"}, "run_times": {"this_property": ["Our DFT code, r²SCAN single point with Bader charges (4 atoms, 3,468 k-points): 30 s on 4 vCPUs (Intel Xeon)."]}}